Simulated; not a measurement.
{"formula": "Na4MgF6", "space_group": "R-3c", "property": "spin–orbit splittings at the band edges", "method": {"name": "r²SCAN with spin–orbit coupling", "program": "dft", "known_error": "In our tests on 11 semiconductors with no atom heavier than tellurium, r²SCAN's split-off energies were typically 5% under the measured ones (in Carrier and Wei, arXiv:cond-mat/0403409), while its gaps are usually too narrow, and its spin splittings have had only one test against measurement (Sakano et al., arXiv:1205.3005)."}, "notes": ["The bands, and so the gap, were made self-consistent with spin–orbit coupling, with no atom moved.", "The crystal has an inversion, which with time reversal keeps every level twofold, so no band's spins are split.", "Coordinates of k are in the reciprocal axes of the conventional cell.", "The remaining notes are on the crystal's structure and ground state.", "The gap of a halide in r²SCAN is typically 25 to 35% too narrow, by our tests."], "values": {"r²SCAN_gap_without_the_coupling_eV": 7.16, "r²SCAN_gap_with_the_coupling_eV": 7.16, "valence_top_at": "near k = (0, 0.58, 0.42)", "conduction_bottom_at": "Γ", "valence_spin_splitting_meV": 0, "valence_spin_splitting_coefficient_α_eV_Å": 0, "conduction_spin_splitting_meV": 0, "conduction_spin_splitting_coefficient_α_eV_Å": 0}, "structure": {"cell": {"a": 9.135, "c": 11.014}, "sites": [["Na", "6a", 0, 0, 0.25], ["Na", "18e", 0.3545, 0, 0.25], ["Mg", "6b", 0, 0, 0], ["F", "36f", 0.0329, 0.1887, 0.3958]], "relaxed_in": "r²SCAN", "starting_structure": "a calculated one from the Alexandria database"}, "ground_state": {"method": "r²SCAN", "program": "dft", "energy_above_hull_meV_per_atom": 52, "magnetic_order": "none"}, "notes_on_the_results": {"notes": ["Without the coupling, neither edge is a threefold level that lies clear of the other bands, so no split-off energy is given."]}, "run_times": {"this_property": ["r²SCAN+SOC single point with band energies (22 atoms, 32 k-points, with a search for the band edges over many further k-points): 16 s on 16 vCPUs (Intel Xeon)."]}}